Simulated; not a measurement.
{"formula": "Na2Y2B2TeO10", "space_group": "P2_1/c", "property": "refractive index and optical absorption", "method": {"name": "r²SCAN by independent particles, moved to HSE06's gap, without excitons, local fields, phonons or spin–orbit coupling", "program": "dft", "known_error": "In our tests on 54 crystals with direct gaps over 1.2 eV, it missed the refractive index measured below the gap by 3% on average, while Abbe numbers were about a quarter too high, and absorption near the edge was often only half the measured."}, "notes": ["If p, d or f levels of Te form a band edge, spin–orbit coupling mixes them, which can brighten a weak or forbidden transition, though not one that parity forbids, and can shrink the spread between polarisations.", "The remaining notes are on the crystal's structure and ground state.", "The gap in r²SCAN is typically 20 to 30% too narrow, by our tests."], "values": {"refractive_index_at_long_wavelengths": 1.75, "electronic_permittivity": 3.06, "refractive_index_at_589_nm": 1.77, "refractive_index_at_589_nm_by_polarisation": {"nearly perpendicular to the ab plane": 1.76, "along b": 1.77, "at 4° from a": 1.78}, "birefringence_at_long_wavelengths": 0.019, "birefringence_at_589_nm": 0.02, "abbe_number": 50, "onset_of_direct_absorption_at_1_per_μm_eV": 5.46, "onset_above_band_gap_eV": 0.42, "onset_of_direct_absorption_at_10_per_μm_eV": 5.91, "direct_absorption_at_589_nm_per_μm": 0, "efficiency_of_an_ideal_solar_cell_0.5_μm_thick_by_direct_absorption_percent": 0.0}, "structure": {"cell": {"a": 6.29, "b": 9.968, "c": 6.743, "beta": 104.03}, "sites": [["Na", "4e", 0.4122, 0.1098, 0.8331], ["Y", "4e", 0.1262, 0.6667, 0.0229], ["B", "4e", 0.3373, 0.1, 0.3708], ["Te", "2a", 0, 0, 0], ["O", "4e", 0.0086, 0.1492, 0.8237], ["O", "4e", 0.1595, 0.6156, 0.3639], ["O", "4e", 0.2013, 0.0609, 0.4907], ["O", "4e", 0.2914, 0.0592, 0.1635], ["O", "4e", 0.4824, 0.6751, 0.0589]], "relaxed_in": "r²SCAN", "starting_structure": "a measured one from the Crystallography Open Database"}, "ground_state": {"method": "r²SCAN", "program": "dft", "energy_above_hull_meV_per_atom": 0, "magnetic_order": "none"}, "notes_on_the_results": {"notes": ["Every transition is moved up by 1.14 eV, which makes the least direct gap 5.07 eV, as in HSE06. The band gap in HSE06 is 5.03 eV, and without phonons nothing is absorbed between the two.", "The transition across r²SCAN's least direct gap, at Γ, is weak: its Kane energy 2|p|²/m is 0.05 eV, as a mean over polarisations. The first transition at that point whose mean Kane energy is 1 eV or more lies 0.57 eV higher.", "Direct absorption that is under 1 per μm, but can still matter in a thick piece, begins at the least direct gap of 5.07 eV.", "Some polarisation reaches 1 per μm at 5.34 eV, and at 5.56 eV all of them do, a spread of 0.21 eV. The first polarisation lies at 43° from a and the last along b, 90° apart.", "Up to 12 eV, the mean ε₂, smoothed, has peaks of 1.1 at 6.2 eV, 0.89 at 7.6 eV, 4.0 at 9.2 eV and 5.1 at 10.9 eV.", "The onsets share the error of HSE06's gap. In our tests on crystals other than halides to which it gave 4 to 6 eV, HSE06 missed 14 measured band gaps by 0.4 eV on average, nearly always too narrow, and 28 edges of absorption by as much, either way."]}, "run_times": {"this_property": ["HSE06 single point with band energies (34 atoms, 12 k-points, bands at 7 k-points): 39 s on 16 vCPUs (AMD EPYC).", "r²SCAN single point with independent-particle optics, 2 runs (34 atoms, 48 k-points): 24 s (1 k-point for the optics, 76 empty bands) and 4.8 min (113 empty bands) on 16 vCPUs (AMD EPYC).", "Together these used 94 vCPU-minutes."]}}